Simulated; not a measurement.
{"formula": "BaBiO3", "space_group": "Fm-3m", "property": "surface energy and work function", "of": {"face": "(2 1 1)", "termination": "half a plane of O, with BaBiO at 0.89 Å beneath it as cut"}, "method": {"name": "r²SCAN on a slab", "program": "dft", "known_error": "In our r²SCAN tests, work functions were 0.2 eV too low on average and up to 0.7 (37 faces of 16 crystals), and five elements' mean surface energies within 21% of measurement; compounds' are untested."}, "notes": ["The surface stress is rough: in our test on one face of a metal, it went from 0.8 to 1.9 N/m with the mesh and the thickness.", "The cut leaves half of one plane on each side, and a face that ends in a whole plane can have very different values.", "The slab is bare and stoichiometric. A learned potential (PET-OMat) chose its cut and starting positions, from which r²SCAN relaxed it, with its middle held. A reconstruction may have been missed, and no other thickness was tried.", "The values leave out spin–orbit coupling."], "caution": "Some of these results are doubtful; see the notes after them.", "structure": {"cell": {"a": 8.742}, "sites": [["Ba", "8c", 0.25, 0.25, 0.25], ["Bi", "4a", 0, 0, 0], ["Bi", "4b", 0.5, 0.5, 0.5], ["O", "24e", 0.2418, 0, 0]], "relaxed_in": "r²SCAN", "starting_structure": "a calculated one from the Materials Project", "slab": {"atoms": 60, "thickness_A": 10.7, "surface_cell": {"a": 6.18, "b": 15.14, "gamma": 90.0}}}, "values": {"surface_energy_J_per_m2": null, "work_function_eV": 4.34, "tensile_surface_stress_averaged_over_directions_N_per_m": 0.9, "outer_atoms_move_out_from_slab_middle_A": {"O": -0.52}}, "ground_state": {"method": "r²SCAN", "program": "dft", "energy_above_hull_meV_per_atom": 21, "magnetic_order": "none"}, "notes_on_the_results": {"notes": ["Relaxed in a learned potential, the crystal would itself distort in this face's cell. That may have lowered the surface energy by up to 0.07 J/m², so it isn't given as a value. The slab's free planes may have distorted too, so its other values are less sure.", "The cut breaks 21.4 Ba–O (3.09 Å) and 8.5 Bi–O (2.11 to 2.26 Å) bonds per nm², for the two new faces together.", "Another cut of this face gives 0.73 J/m², as the mean of its two sides.", "Another cut of this face gives 0.74 J/m², as the mean of its two sides.", "The remaining notes are on the crystal's structure and ground state.", "The crystal lies 21 meV per atom above another structure of this formula, a measured one (COD 2100570) in space group C2/m.", "The ground state's bands, in r²SCAN, touch or overlap only slightly, and that functional can close a real gap."]}, "run_times": {"this_property": ["The learned potential PET-OMat, first guess at the structure, which DFT may not use (10 atoms): 9 s on 4 vCPUs (AMD EPYC).", "The learned potential PET-OMat, screening and relaxations of candidate slabs, 2 runs (at most 112 atoms): 62 s (1 face) and 3.3 min (8 faces) on 16 vCPUs (AMD EPYC).", "r²SCAN relaxation in a fixed cell, 3 runs (60 atoms, 18 k-points, cell with vacuum): from 2.1 min (7 steps) to 3.0 min (9 steps) on 16 vCPUs (AMD EPYC), summing to 7.5 min.", "r²SCAN single point, 4 runs: from 62 s (10 atoms, 1,332 k-points) to 2.2 min (60 atoms, 36 k-points, cell with vacuum) on 16 vCPUs (AMD EPYC), summing to 7.5 min.", "Together these used 5.2 vCPU-hours.", "These runs were for 3 cuts of its faces together."]}}